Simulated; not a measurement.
{"formula": "Mn4Ni15Zn", "space_group": "P4/mmm", "property": "magnetocrystalline anisotropy and orbital moments", "method": {"name": "r²SCAN with spin–orbit coupling, in the projected form, by second variation, summed by tetrahedra", "program": "dft", "known_error": "On 20 ferromagnetic metals in our tests, given their measured structures and orders, it had the measured easy direction for 16 and the anisotropy constant within a factor of two for 10, but another order can reverse its sign. r²SCAN has no unique form for spins that can tilt. On 60 random magnets with small cells, in the DFT code but with smearing, older PAW data and coarser k-meshes, the spin–orbit part in its multicollinear form, which we trust less, differed from the projected form's by a median of 21%, and had the other sign for 6. In the projected form, second variation came within 10% of self-consistent runs for 56 of the 58 of those that had both."}, "notes": ["The anisotropy is for 0 K, and includes the dipolar energy. We haven't tested the orbital moments against measurements.", "An element's sites are numbered as they come in the structure.", "The remaining notes are on the crystal's structure and ground state.", "r²SCAN can give a metal moments that are too large, or that the real one lacks, and can choose the wrong order."], "caution": "Some of these results are doubtful; see the notes after them.", "values": {"anisotropy_constant_MJ_per_m3": -0.04, "anisotropy_energy_meV_per_magnetic_atom": -0.0031, "easy_plane_at_right_angles_to": "c", "direction_is_clear_of_the_k_point_error": false, "spin_magnetisation_T": 1.22, "orbital_moments_μB": {"spins along c": {"Mn1": 0.013, "Mn2": 0.012, "Ni1": 0.038, "Ni2": 0.037, "Ni3": 0.036, "Ni4": 0.037, "Ni5": 0.032, "Ni6": 0.038}, "spins along a": {"Mn1": 0.013, "Mn2": 0.012, "Ni1": 0.034, "Ni2": 0.037, "Ni3": 0.035, "Ni4": 0.038, "Ni5": 0.031, "Ni6": 0.037}}}, "structure": {"cell": {"a": 3.545, "c": 17.709}, "sites": [["Mn", "2g", 0, 0, 0.1989], ["Mn", "2g", 0, 0, 0.3998], ["Ni", "1c", 0.5, 0.5, 0], ["Ni", "2e", 0, 0.5, 0.5], ["Ni", "2h", 0.5, 0.5, 0.199], ["Ni", "2h", 0.5, 0.5, 0.3995], ["Ni", "4i", 0, 0.5, 0.0991], ["Ni", "4i", 0, 0.5, 0.2993], ["Zn", "1a", 0, 0, 0]], "relaxed_in": "r²SCAN", "starting_structure": "a calculated one from the Alexandria database"}, "ground_state": {"method": "r²SCAN", "program": "dft", "energy_above_hull_meV_per_atom": 5, "magnetic_order": "ferromagnetic"}, "notes_on_the_results": {"notes": ["Spin–orbit coupling is added to the collinear state by second variation. In r²SCAN the spin moments within atomic spheres are Mn1 3.53, Mn2 3.54, Ni1 0.48, Ni2 0.75, Ni3 0.72, Ni4 0.76, Ni5 0.58, Ni6 0.75, Zn −0.04 μB. The magnetic atoms are taken to be those of Mn1, Mn2, Ni2, Ni3, Ni4, Ni5 and Ni6.", "The spins come out lying in the plane at right angles to c. Along c they cost 0.0031 meV per magnetic atom more, so K = −0.0398 MJ/m³, to within about 0.0217 from the k-points and how they are summed. K is too near its error, so which direction is easier isn't settled.", "In meV per magnetic atom, the energy along a less that along c is made of −0.0001 from spin–orbit coupling in second variation with smearing, +0.0033 from removing the smearing and −0.0063 from the dipolar fields between the atoms (without a sample's shape). Half the change in each element's spin–orbit energy is Mn +0.0004, Ni −0.0007, Zn +0.0002. That splits what two elements cause together equally between them, and would add up to the first part if second order were exact. The shares leave out what removing the smearing adds, so they are at best a rough guide to which element causes the anisotropy.", "Orbital moments are means over a site's atoms, projected on orthogonalised (Löwdin) atomic orbitals, in second variation, and positive where parallel to the atom's spin.", "The anisotropy field 2|K|/M would be 0.082 T, but no field, magnetic hardness or energy product is given as a value, since K's sign isn't settled.", "The dipolar part is summed over the spin density of the run without spin–orbit coupling. It leaves out each atom's field on itself, taking an atom to be all the points that lie nearest to it.", "In its projected form, r²SCAN sees the spin density only along the direction that is being tested, so a tilt of the spins away from that direction has no exchange field.", "By the DFT code's own check, second variation's spin–orbit part may be off even in sign, through terms of higher order in the coupling or too coarse a k-mesh.", "The finest k-mesh has 2,904 points. The directions' energies are summed on it by tetrahedra, which have no smearing but converge more slowly with the k-mesh. The density, the spin and orbital moments and the elements' shares have a Gaussian smearing of 0.1 eV. The PAW data and the cutoff, of 528 eV, are the defaults of the DFT code."]}, "run_times": {"this_property": ["r²SCAN single point (20 atoms, 363 k-points, spin-polarised): 34 s on 8 vCPUs (Intel Xeon).", "NumPy and SciPy, dipolar sum over the spin density: 8 s on 8 vCPUs (Intel Xeon).", "r²SCAN single point with force-theorem magnetic anisotropy, continued from the converged state (20 atoms, 363 k-points, 2,904-point k-mesh for the non-self-consistent bands, spin-polarised): 8.6 min on 8 vCPUs (Intel Xeon).", "Together these used 74 vCPU-minutes."]}}